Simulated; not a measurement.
{"series": "recombinative desorption, as the top layers change (reaction: H* + H* → H₂(g); crystal: Si; face: (001)-2×1; cover of the other sites: none; site: the two atoms of one dimer)", "what_changes": "the top layers", "about": "These values are gathered from the members' own records, and the series may have further members that aren't given here. A pair of members is compared in the methods that have both. The methods disagree on it if two put it in opposite orders, each by more than any stated margin, and it's otherwise too close to tell if one is within that margin. Signs are counted likewise. A percentage is null where the mean size is within the margin. Agreement between methods doesn't show that they're right.", "quantities": [{"quantity": "the barrier from the lowest earlier minimum on the surface to the saddle, in eV", "methods_and_checks": ["Plane-wave PAW DFT on slabs in the DFT code, with no zero-point terms. A learned potential proposed the structures, r²SCAN+rVV10 converged them, and any other method is a single point on those. This sort of step missed our check against measurements. Against 6 measured barriers to the desorption of H₂ from Si, Ge and diamond, and of HCl and HBr from Ge, with zero-point terms added and the lowest of our mechanisms for each, r²SCAN+rVV10 was off by 0.33 eV on average (15% of their mean size), and too high in 4. On the same structures the error was 0.34 eV (15%) in HSE06-D3(BJ), 0.43 eV (19%) in rev-vdW-DF2, 0.49 eV (21%) in RPBE. Of 8 differences over 0.3 eV between those cases, r²SCAN+rVV10 had the right sign in 8, and was off by 0.63 eV (39%) on average. Most of the references rest on desorption peaks with an assumed prefactor, and are uncertain by about 15%. The largest misses, on diamond, are each for one mechanism. RPBE has no dispersion term, so can put a state that dispersion binds, as it does a large adsorbed molecule, far too high. The methods' agreement is therefore also counted without it."], "members": [{"member": "the crystal's own, at the two atoms of one dimer (Si–H and Si–H)", "r²SCAN+rVV10": 2.47, "HSE06-D3(BJ)": 2.43, "rev-vdW-DF2": 2.32, "RPBE": 2.33}, {"member": "with its top layer of Ge, at the two atoms of one dimer (Ge–H and Ge–H)", "note": "Its own record lists a doubt.", "r²SCAN+rVV10": 2.01, "HSE06-D3(BJ)": 2.02, "rev-vdW-DF2": 1.78, "RPBE": 1.81}, {"member": "with its top three layers of Ge, at the two atoms of one dimer (Ge–H and Ge–H)", "note": "Its own record lists a doubt.", "r²SCAN+rVV10": 1.98, "HSE06-D3(BJ)": 1.97, "rev-vdW-DF2": 1.7, "RPBE": 1.73}, {"member": "with its top two layers of Ge, at the two atoms of one dimer (Ge–H and Ge–H)", "note": "Its own record lists a doubt.", "r²SCAN+rVV10": 1.99, "HSE06-D3(BJ)": 1.98, "rev-vdW-DF2": 1.72, "RPBE": 1.76}], "agreement": {"margin": 0.03, "all methods but RPBE": {"on_each_member's_sign": {"agree": 4, "disagree": 0}, "on_each_pair's_order": {"agree": 3, "disagree": 0, "too_close_to_tell": 3}}, "all methods": {"on_each_member's_sign": {"agree": 4, "disagree": 0}, "on_each_pair's_order": {"agree": 3, "disagree": 0, "too_close_to_tell": 3}}, "HSE06-D3(BJ) against r²SCAN+rVV10": {"on_each_member's_sign": {"agree": 4, "disagree": 0}, "on_each_pair's_order": {"agree": 3, "disagree": 0, "too_close_to_tell": 3}, "mean_difference": -0.0125, "mean_absolute_difference_as_percent_of_the_mean_size": 0.8, "mean_absolute_difference_in_changes_between_members_as_percent_of_their_mean_size": 10.1}, "rev-vdW-DF2 against r²SCAN+rVV10": {"on_each_member's_sign": {"agree": 4, "disagree": 0}, "on_each_pair's_order": {"agree": 3, "disagree": 0, "too_close_to_tell": 3}, "mean_difference": -0.233, "mean_absolute_difference_as_percent_of_the_mean_size": 11.0, "mean_absolute_difference_in_changes_between_members_as_percent_of_their_mean_size": 28.9}, "RPBE against r²SCAN+rVV10": {"on_each_member's_sign": {"agree": 4, "disagree": 0}, "on_each_pair's_order": {"agree": 3, "disagree": 0, "too_close_to_tell": 3}, "mean_difference": -0.205, "mean_absolute_difference_as_percent_of_the_mean_size": 9.7, "mean_absolute_difference_in_changes_between_members_as_percent_of_their_mean_size": 24.2}}}, {"quantity": "the largest rise on the whole way from the reactants to the products, any desorption included, in eV", "methods_and_checks": ["Plane-wave PAW DFT on slabs in the DFT code, with no zero-point terms. A learned potential proposed the structures, r²SCAN+rVV10 converged them, and any other method is a single point on those. This sort of step missed our check against measurements. Against 6 measured barriers to the desorption of H₂ from Si, Ge and diamond, and of HCl and HBr from Ge, with zero-point terms added and the lowest of our mechanisms for each, r²SCAN+rVV10 was off by 0.33 eV on average (15% of their mean size), and too high in 4. On the same structures the error was 0.34 eV (15%) in HSE06-D3(BJ), 0.43 eV (19%) in rev-vdW-DF2, 0.49 eV (21%) in RPBE. Of 8 differences over 0.3 eV between those cases, r²SCAN+rVV10 had the right sign in 8, and was off by 0.63 eV (39%) on average. Most of the references rest on desorption peaks with an assumed prefactor, and are uncertain by about 15%. The largest misses, on diamond, are each for one mechanism. RPBE has no dispersion term, so can put a state that dispersion binds, as it does a large adsorbed molecule, far too high. The methods' agreement is therefore also counted without it."], "members": [{"member": "the crystal's own, at the two atoms of one dimer (Si–H and Si–H)", "r²SCAN+rVV10": 2.47, "HSE06-D3(BJ)": 2.43, "rev-vdW-DF2": 2.32, "RPBE": 2.33}, {"member": "with its top layer of Ge, at the two atoms of one dimer (Ge–H and Ge–H)", "note": "Its own record lists a doubt.", "r²SCAN+rVV10": 2.01, "HSE06-D3(BJ)": 2.02, "rev-vdW-DF2": 1.78, "RPBE": 1.81}, {"member": "with its top three layers of Ge, at the two atoms of one dimer (Ge–H and Ge–H)", "note": "Its own record lists a doubt.", "r²SCAN+rVV10": 1.98, "HSE06-D3(BJ)": 1.97, "rev-vdW-DF2": 1.7, "RPBE": 1.73}, {"member": "with its top two layers of Ge, at the two atoms of one dimer (Ge–H and Ge–H)", "note": "Its own record lists a doubt.", "r²SCAN+rVV10": 1.99, "HSE06-D3(BJ)": 1.98, "rev-vdW-DF2": 1.72, "RPBE": 1.76}], "agreement": {"margin": 0.03, "all methods but RPBE": {"on_each_member's_sign": {"agree": 4, "disagree": 0}, "on_each_pair's_order": {"agree": 3, "disagree": 0, "too_close_to_tell": 3}}, "all methods": {"on_each_member's_sign": {"agree": 4, "disagree": 0}, "on_each_pair's_order": {"agree": 3, "disagree": 0, "too_close_to_tell": 3}}, "HSE06-D3(BJ) against r²SCAN+rVV10": {"on_each_member's_sign": {"agree": 4, "disagree": 0}, "on_each_pair's_order": {"agree": 3, "disagree": 0, "too_close_to_tell": 3}, "mean_difference": -0.0125, "mean_absolute_difference_as_percent_of_the_mean_size": 0.8, "mean_absolute_difference_in_changes_between_members_as_percent_of_their_mean_size": 10.1}, "rev-vdW-DF2 against r²SCAN+rVV10": {"on_each_member's_sign": {"agree": 4, "disagree": 0}, "on_each_pair's_order": {"agree": 3, "disagree": 0, "too_close_to_tell": 3}, "mean_difference": -0.233, "mean_absolute_difference_as_percent_of_the_mean_size": 11.0, "mean_absolute_difference_in_changes_between_members_as_percent_of_their_mean_size": 28.9}, "RPBE against r²SCAN+rVV10": {"on_each_member's_sign": {"agree": 4, "disagree": 0}, "on_each_pair's_order": {"agree": 3, "disagree": 0, "too_close_to_tell": 3}, "mean_difference": -0.205, "mean_absolute_difference_as_percent_of_the_mean_size": 9.7, "mean_absolute_difference_in_changes_between_members_as_percent_of_their_mean_size": 24.2}}}, {"quantity": "the reaction energy, in eV", "methods_and_checks": ["Plane-wave PAW DFT on slabs in the DFT code, with no zero-point terms. A learned potential proposed the structures, r²SCAN+rVV10 converged them, and any other method is a single point on those. This sort of step missed our check against measurements. Against 6 measured barriers to the desorption of H₂ from Si, Ge and diamond, and of HCl and HBr from Ge, with zero-point terms added and the lowest of our mechanisms for each, r²SCAN+rVV10 was off by 0.33 eV on average (15% of their mean size), and too high in 4. On the same structures the error was 0.34 eV (15%) in HSE06-D3(BJ), 0.43 eV (19%) in rev-vdW-DF2, 0.49 eV (21%) in RPBE. Of 8 differences over 0.3 eV between those cases, r²SCAN+rVV10 had the right sign in 8, and was off by 0.63 eV (39%) on average. Most of the references rest on desorption peaks with an assumed prefactor, and are uncertain by about 15%. The largest misses, on diamond, are each for one mechanism. RPBE has no dispersion term, so can put a state that dispersion binds, as it does a large adsorbed molecule, far too high. The methods' agreement is therefore also counted without it."], "members": [{"member": "the crystal's own, at the two atoms of one dimer (Si–H and Si–H)", "r²SCAN+rVV10": 2.1, "HSE06-D3(BJ)": 2.04, "rev-vdW-DF2": 1.82, "RPBE": 1.68}, {"member": "with its top layer of Ge, at the two atoms of one dimer (Ge–H and Ge–H)", "note": "Its own record lists a doubt.", "r²SCAN+rVV10": 1.27, "HSE06-D3(BJ)": 1.26, "rev-vdW-DF2": 0.92, "RPBE": 0.76}, {"member": "with its top three layers of Ge, at the two atoms of one dimer (Ge–H and Ge–H)", "note": "Its own record lists a doubt.", "r²SCAN+rVV10": 1.2, "HSE06-D3(BJ)": 1.17, "rev-vdW-DF2": 0.79, "RPBE": 0.64}, {"member": "with its top two layers of Ge, at the two atoms of one dimer (Ge–H and Ge–H)", "note": "Its own record lists a doubt.", "r²SCAN+rVV10": 1.21, "HSE06-D3(BJ)": 1.18, "rev-vdW-DF2": 0.81, "RPBE": 0.66}], "agreement": {"margin": 0.03, "all methods but RPBE": {"on_each_member's_sign": {"agree": 4, "disagree": 0}, "on_each_pair's_order": {"agree": 5, "disagree": 0, "too_close_to_tell": 1}}, "all methods": {"on_each_member's_sign": {"agree": 4, "disagree": 0}, "on_each_pair's_order": {"agree": 5, "disagree": 0, "too_close_to_tell": 1}}, "HSE06-D3(BJ) against r²SCAN+rVV10": {"on_each_member's_sign": {"agree": 4, "disagree": 0}, "on_each_pair's_order": {"agree": 5, "disagree": 0, "too_close_to_tell": 1}, "mean_difference": -0.0325, "mean_absolute_difference_as_percent_of_the_mean_size": 2.2, "mean_absolute_difference_in_changes_between_members_as_percent_of_their_mean_size": 5.4}, "rev-vdW-DF2 against r²SCAN+rVV10": {"on_each_member's_sign": {"agree": 4, "disagree": 0}, "on_each_pair's_order": {"agree": 5, "disagree": 0, "too_close_to_tell": 1}, "mean_difference": -0.36, "mean_absolute_difference_as_percent_of_the_mean_size": 24.9, "mean_absolute_difference_in_changes_between_members_as_percent_of_their_mean_size": 15.9}, "RPBE against r²SCAN+rVV10": {"on_each_member's_sign": {"agree": 4, "disagree": 0}, "on_each_pair's_order": {"agree": 5, "disagree": 0, "too_close_to_tell": 1}, "mean_difference": -0.51, "mean_absolute_difference_as_percent_of_the_mean_size": 35.3, "mean_absolute_difference_in_changes_between_members_as_percent_of_their_mean_size": 16.7}}}]}